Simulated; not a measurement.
{"formula": "Li2ZnGe", "space_group": "F-43m", "property": "the gap in a hybrid whose exact exchange follows the crystal's screening at every distance", "method": {"name": "a range-separated dielectric-dependent hybrid, starting from the crystal as relaxed in r²SCAN", "program": "dft", "run_in": "DD-RSH-CAM with spin–orbit coupling", "in_general": "DD-RSH-CAM (Chen et al., 2018, Phys. Rev. Materials 2, 073803) has full exact exchange at short range, and at long range a share 1/ε∞, by r²SCAN. Elements beyond Ni bring spin–orbit coupling, except beside some lanthanides. Zero-point motion is omitted. On 37 semiconductors without O or Cu, at measured cells, its mean error was 0.16 eV, and plain HSE06's 0.22. Many oxides' gaps are 0.5 to 1 eV too wide. The DFT code gives the permittivity, the screening and the levels. Our own scripts fit the range, and find the band edges, taking levels between the k-mesh's points from a like hybrid of shorter range."}, "notes": ["The DFT code calculated the crystal as relaxed in r²SCAN, with no atom moved, and made its orbitals self-consistent in the dielectric-dependent hybrid DD-RSH-CAM. Here its share of exact exchange falls from 100% at short range to 4.6% at long range, and the rest is PBE's. The share is half way down when two electrons are 0.39 Å apart.", "The share at long range is the inverse of the electronic permittivity, which by perturbation theory in r²SCAN is 21.7."], "values": {"band_gap_by_DD-RSH-CAM_in_eV": 0.13, "excess_of_the_least_direct_gap_over_the_band_gap_by_DD-RSH-CAM_in_eV": 1.14, "electronic_permittivity_by_r²SCAN": 21.67, "inverse_range_of_the_screening_in_Å⁻¹": 1.22}, "structure": {"cell": {"a": 6.099}, "sites": [["Li", "4a", 0, 0, 0], ["Li", "4c", 0.25, 0.25, 0.25], ["Zn", "4b", 0.5, 0.5, 0.5], ["Ge", "4d", 0.75, 0.75, 0.75]], "relaxed_in": "r²SCAN", "starting_structure": "a measured one from the Crystallography Open Database"}, "notes_on_the_results": {"notes": ["The inverse range, μ = 1.22 Å⁻¹, is fitted to the screening, as calculated at 258 wavevectors in the random-phase approximation on r²SCAN's bands.", "Band gap in DD-RSH-CAM, with spin–orbit coupling: 0.13 eV, indirect, from Γ to X. The least direct gap is 1.28 eV, at Γ. Without the coupling the band gap is 0.20 eV."]}, "run_times": {"this_calculation": ["r²SCAN DFPT permittivity and Born charges with their ground state (4 atoms, 7×7×7 k-mesh, 11×11×11 k-mesh for the density and further k-points of its own for the field's response): 15 s on 4 vCPUs (AMD EPYC).", "RPA@r²SCAN dielectric matrix at one q-point with its ground state (4 atoms, 2×2×2 k-mesh, 509 empty bands, 150 eV screening cutoff): 2 s on 4 vCPUs (AMD EPYC).", "DD-RSH-CAM single point (4 atoms, 7×7×7 k-mesh): 9 s on 16 vCPUs (AMD EPYC).", "DD-RSH-CAM's screened stand-in single point with band energies (4 atoms, 7×7×7 k-mesh, bands at 3 k-points): 43 s on 16 vCPUs (Intel Xeon).", "r²SCAN+SOC single point with band energies (4 atoms, 6×6×6 k-mesh, with a search for the band edges over many further k-points): 4 s on 4 vCPUs (AMD EPYC).", "DD-RSH-CAM+SOC single point (4 atoms, 7×7×7 k-mesh): 51 s on 16 vCPUs (AMD EPYC).", "DD-RSH-CAM's screened stand-in+SOC single point with band energies (4 atoms, 7×7×7 k-mesh, bands at 1 k-point): 52 s on 16 vCPUs (AMD EPYC).", "Together these used 43 vCPU-minutes."]}}